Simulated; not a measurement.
{"film": "amorphous In₂O₃", "defect": "one added H", "series": "Added H atoms in amorphous In₂O₃, from site to site", "method": "Plane-wave PAW DFT in our DFT code, at the one k-point (¼, ¼, ¼) and at the film's own fixed lattice. r²SCAN found the structures, with the middle of a smooth cutoff at 330 eV in the searches and then at 540 eV. HSE06, DD-PBE0 and HISS are single points at those structures, at 510 eV. DD-PBE0 has 1/ε∞ = 0.243 of exact exchange, by the film's calculated ε∞, and HISS is a double range-separated hybrid. An even number of electrons was relaxed without spin, and then tested for a lower magnetic state in r²SCAN, but in the hybrids only at saddles with a narrow gap. \"HSE06, relaxed\" is no single point, but has each structure converged again in HSE06. At each charge DFT relaxed starting structures about the site, and for a full shell that stayed there a learned potential proposed more. The lowest form at the site was taken, which needn't be the lowest in the cell. Where hops were searched, it then settled, step by step, into any lower minimum that it reaches with its electrons kept, either over less than 0.2 eV or, if that minimum is no hop away, by a way no higher than its lowest hop. Values are for the settled form unless they say otherwise. H was searched throughout one sphere, of radius 3.5 Å about an O, so its forms lie at different places. At +1 it's a hydroxyl. At −1 it was searched as H⁻ on metal, and separately as a hydroxyl beside two electrons that metals trap within 4.2 Å of the H, and a level takes the lower of those in each method unless it says otherwise. That second search mostly began by drawing two metals together as the O between them made way. It had no learned potential, hops or settling, so how fast its form arises is unknown, and charge 0 wasn't started from it. A hop moves an O or H by over 1.5 Å to another site, or changes what an H is bonded to. It keeps any trapped electrons at every minimum and saddle on its way, and in r²SCAN has a barrier back of at least 0.15 eV. Its barrier is r²SCAN's highest saddle over the start, with no zero-point energy or correction for images. Where it has several, those within 0.1 eV of that one were tested too, and some lower ones, as where its prefactor is large. Its rate adds the waiting time over any of them that lengthens the wait by a quarter or more in some method. An untested one may still be the slowest. A rate is along that one way, and counts no time in any minimum but the start. A hop's end may fall further. A single hop may be undone, so these aren't the activation energies of diffusion. Climbing-image nudged elastic bands (NEBs) ran towards the likeliest neighbouring minima. A saddle was sought at each hump, and any that converged was relaxed down both sides, until saddles, or NEBs with no hump, joined the two ends, or a few rounds had run. The lowest hops found are given, with each sort of end in turn. Rates are from harmonic transition-state theory with quantum modes and no thermal expansion, times Skodje and Truhlar's tunnelling factor for a parabolic barrier. A prefactor is one saddle's rate divided by exp(−barrier/kT), so it includes the zero-point energy, which the barrier leaves out. Every method's rate has r²SCAN's prefactor, in which any other mode within 15 cm⁻¹ of zero counts as 15. The modes are the whole cell's, at the lower cutoff. Structures and charges are r²SCAN's. In, Ga and Zn count as bonded to O within 2.65, 2.35 and 2.5 Å, and to H within 2.45, 2.2 and 2.25. A bond to O is broken or made if it passes that by 0.15 Å on both sides. Coordinates are in Å from the O, the vacant site, the H or the middle of two H.", "film's_making": "The film is modelled by 7 cubic, periodic and stoichiometric cells of 180 atoms, with no surface and no hydrogen of their own. A learned potential cooled each from a melt, at 30 K/ps from 1,900 to 700 K, at no pressure. Most compositions were cooled more slowly, but those like this one then tend to crystallise. 5 more of this film's cells were dropped for beginning to crystallise. r²SCAN relaxed the cells to zero pressure, though a cube keeps a shear stress of about 1 GPa, and aged them: it put a vacancy (neutral, and +2) or a proton at each O, or a hydride beside each metal atom, relaxed, undid that and relaxed again, and kept any form that was over 0.04 eV lower with no O–O or metal–metal bond. A wider search can still find lower ones. A sputtered or ALD film isn't made so, and its structure may differ.", "known_errors": "At 34 sites r²SCAN's search was repeated with twice the effort and another seed. Of their 50 lowest barriers, 37 stayed within 0.05 eV. The rest moved by a median of 24%, and three several-fold, mostly as the defect began in another form. At the full cutoff and with opposite finite differences, 12 hops' r²SCAN prefactors moved by 0.08 of a decade (root mean square; 20%), but the harmonic approximation itself wasn't tested. Converged again in cells eight times as large, in r²SCAN at the lower cutoff, 61 barriers moved by 0.10 eV (root mean square; 12% of their mean), and most where the defect rearranges the film widely. Nine more had saddles whose filled level lay over r²SCAN's conduction edge or within 0.3 eV of it, and at least four of those ionised. Even with their electrons kept at the defect, the nine fell by 25% on average (17% in HSE06 at those structures), and two by over 75%. At the same structures, 31 r²SCAN barriers differed in VASP by 0.05 eV (root mean square; 6%). Against the RPA at the same structures, 36 barriers of defects with H were on average 12% lower in r²SCAN, and 7 to 8% in HSE06 and DD-PBE0, while HISS's scattered by 12%. For 24 of bare vacancies, the root mean square difference was 5% in HSE06 and DD-PBE0, 10% in r²SCAN and 14% in HISS. ", "lab_check": "We found no measurement of single hops in a film, or of H⁻'s, so only H⁺'s long-range diffusion was tested. For H⁺ in crystalline In₂O₃, HSE06's diffusivity at 450 °C was 6 times the measured one, within our bar of 30 times, but its activation energy was 44% (0.21 eV) too high, which misses our bar of 25%. In amorphous InGaZnO₄, HSE06's diffusivity (a geometric mean of eight cells) was off from four measured ones by a factor of 12 (from the logarithms' root mean square), within the bar of 30, being about 12 times too low at 100 °C and 19 times too high at 400. Its activation energy was 54% (0.44 eV) over the slope through those four, which misses the bar of 25%, and the other methods' were 46 to 68% over. The search was widened after the first comparison, in which HSE06 had a factor of 14 and 61%. The four are from one study, by way of a later paper's figure, of films rich in H whose ratio we took to be 1:1:1, and don't lie on one line: deuterium's slope up to 200 °C is 0.89 eV, and H's from 300 °C is 1.29. In crystalline ZnO, where we set no bar as measured slopes disagree, HSE06's diffusivity at 300 °C was about 85 times two measured ones, which traps may lower. Models of films' anneals and transistors' drift that were built on like calculations have missed their tests against measurements.", "cell": {"atoms": "In72 O108", "side_Å": 13.44, "film's_density_g/cm³": 6.77}, "site": "cell 4, site 143, an O that was chosen at random, apart from its cell's others", "charges": [{"charge": "+1", "start": {"hydrogen_is": "a hydroxyl", "hydrogen": [{"nearest_O_Å": 0.995, "next_O_Å": 1.71, "between_those_O_Å": 2.7, "nearest_O's_metals": "In at 2.17 Å (6 O), In at 2.35 Å (6 O)", "Bader_charge_e": 0.58}]}, "search": "17 relaxations at neighbouring places, 23 NEBs and 28 saddles", "hops": [{"hop": "the proton moves to another O", "saddles_on_the_way": 2, "H_moves_Å": [2.56], "film's_change": {"furthest_move": "O by 0.64 Å", "move_over_0.5_Å": "1 O and 1 In", "bonds_broken": "2 In–O", "bonds_made": "1 In–O"}, "saddle": {"its_unstable_mode_moves_most": "H", "hydrogen": [{"nearest_O_Å": 1.2, "next_O_Å": 1.29, "between_those_O_Å": 2.44, "nearest_O's_metals": "In at 2.18 Å (6 O), In at 2.21 Å (6 O), In at 2.24 Å (6 O)", "Bader_charge_e": 0.59}], "atoms_within_3.5_Å_of_the_moving_H_xyz": "H 0.00 0.00 0.00; O 0.15 0.06 -1.19; O -0.53 0.30 1.14; In -1.77 0.99 -0.75; O 2.53 -0.12 0.68; In 2.25 0.84 -1.19; In 1.35 1.09 2.05; In -0.75 -1.86 -1.82; O -2.44 -0.99 -0.72; O 1.51 2.37 0.18; In -0.87 -1.46 2.46; O 1.28 -2.46 -1.19; O 0.34 -2.99 1.42; O 1.22 -0.85 3.02; In 2.38 -2.02 1.58", "imaginary_wavenumber_cm⁻¹": 1054}, "end": {"hydrogen_is": "a hydroxyl", "hydrogen": [{"nearest_O_Å": 0.975, "next_O_Å": 2.32, "between_those_O_Å": 2.68, "nearest_O's_metals": "In at 2.23 Å (6 O), In at 2.31 Å (6 O), In at 2.33 Å (6 O)", "Bader_charge_e": 0.57}]}, "end_over_the_start_eV": {"r²SCAN": 0.14, "HSE06": 0.06, "DD-PBE0": 0.06, "HISS": -0.04, "HSE06, relaxed": 0.03}, "barrier_eV": {"r²SCAN": 0.44, "HSE06": 0.36, "DD-PBE0": 0.37, "HISS": 0.32, "HSE06, relaxed": 0.36}, "barrier's_range_across_methods": {"eV": 0.13, "percent_of_their_mean": 34}, "repeats": [{"method": "r²SCAN in VASP 6.6.1, with its usual PAW potentials (In_d, Ga_d, Zn, O and H), at 600 eV and at the same k-point and structures. Where a filled level lies within 0.5 eV of the conduction edge, the lower of a singlet and a triplet is taken. A charged cell's PBEsol start warns of BRMIX, as it begins from neutral atoms.", "barrier_eV": 0.46}], "zero-point_change_eV": -0.08, "rates": {"100 °C": {"prefactor_THz": 41.0, "log10_of_the_rate_per_second": {"r²SCAN": 7.6, "HSE06": 8.8, "DD-PBE0": 8.7, "HISS": 9.4, "HSE06, relaxed": 8.8}, "range_in_decades": 1.7, "H's_rate_over_D's": 4.9}, "250 °C": {"prefactor_THz": 13.0, "log10_of_the_rate_per_second": {"r²SCAN": 8.9, "HSE06": 9.7, "DD-PBE0": 9.6, "HISS": 10.1, "HSE06, relaxed": 9.7}, "range_in_decades": 1.2, "H's_rate_over_D's": 2.9}, "400 °C": {"prefactor_THz": 7.9, "log10_of_the_rate_per_second": {"r²SCAN": 9.6, "HSE06": 10.2, "DD-PBE0": 10.2, "HISS": 10.5, "HSE06, relaxed": 10.2}, "range_in_decades": 0.9, "H's_rate_over_D's": 2.3}}}, {"hop": "the proton moves to another O", "saddles_on_the_way": 3, "H_moves_Å": [3.31], "film's_change": {"furthest_move": "O by 0.75 Å", "move_over_0.5_Å": "2 O", "bonds_broken": "2 In–O", "bonds_made": "1 In–O"}, "saddle": {"its_unstable_mode_moves_most": "H", "hydrogen": [{"nearest_O_Å": 1.009, "next_O_Å": 1.76, "between_those_O_Å": 2.7, "nearest_O's_metals": "In at 2.09 Å (5 O), In at 2.15 Å (5 O), In at 2.57 Å (6 O)", "Bader_charge_e": 0.6}], "atoms_within_3.5_Å_of_the_moving_H_xyz": "H 0.00 0.00 0.00; O 0.69 0.63 0.39; O -0.82 -0.77 -1.35; In 1.95 -0.23 -1.12; In -0.31 2.45 0.15; In -2.54 -0.31 0.20; O 1.53 -2.10 -0.20; O -1.50 -1.80 1.25; O -2.23 1.71 -0.49; In -0.59 -2.80 -0.59; O -2.11 0.93 2.06; In -0.83 -0.66 2.95; In 2.09 0.43 2.54; O 1.09 -1.59 2.84", "imaginary_wavenumber_cm⁻¹": 114}, "end": {"hydrogen_is": "a hydroxyl", "hydrogen": [{"nearest_O_Å": 1.009, "next_O_Å": 1.76, "between_those_O_Å": 2.77, "nearest_O's_metals": "In at 2.11 Å (5 O), In at 2.21 Å (6 O), In at 2.37 Å (6 O)", "Bader_charge_e": 0.61}]}, "end_over_the_start_eV": {"r²SCAN": 0.53, "HSE06": 0.46, "DD-PBE0": 0.46, "HISS": 0.42, "HSE06, relaxed": 0.45}, "barrier_eV": {"r²SCAN": 0.93, "HSE06": 0.9, "DD-PBE0": 0.9, "HISS": 0.91, "HSE06, relaxed": 0.9}, "barrier's_range_across_methods": {"eV": 0.03, "percent_of_their_mean": 3}, "zero-point_change_eV": -0.01, "rates": {"100 °C": {"prefactor_THz": 7.0, "log10_of_the_rate_per_second": {"r²SCAN": 0.4, "HSE06": 0.7, "DD-PBE0": 0.7, "HISS": 0.5, "HSE06, relaxed": 0.7}, "range_in_decades": 0.4, "H's_rate_over_D's": 1.2}, "250 °C": {"prefactor_THz": 6.7, "log10_of_the_rate_per_second": {"r²SCAN": 3.9, "HSE06": 4.2, "DD-PBE0": 4.2, "HISS": 4.0, "HSE06, relaxed": 4.2}, "range_in_decades": 0.3, "H's_rate_over_D's": 1.1}, "400 °C": {"prefactor_THz": 6.6, "log10_of_the_rate_per_second": {"r²SCAN": 5.9, "HSE06": 6.1, "DD-PBE0": 6.1, "HISS": 6.0, "HSE06, relaxed": 6.1}, "range_in_decades": 0.2, "H's_rate_over_D's": 1.1}}}, {"hop": "the proton moves to another O", "saddles_on_the_way": 2, "H_moves_Å": [3.03], "film's_change": {"furthest_move": "O by 0.77 Å", "move_over_0.5_Å": "2 O and 1 In", "bonds_broken": "2 In–O", "bonds_made": "1 In–O"}, "saddle": {"its_unstable_mode_moves_most": "H", "hydrogen": [{"nearest_O_Å": 1.158, "next_O_Å": 1.34, "between_those_O_Å": 2.43, "nearest_O's_metals": "In at 2.08 Å (5 O), In at 2.24 Å (6 O), In at 2.27 Å (5 O)", "Bader_charge_e": 0.59}], "atoms_within_3.5_Å_of_the_moving_H_xyz": "H 0.00 0.00 0.00; O -0.44 -0.51 0.94; O 0.33 0.03 -1.30; In 0.20 -2.12 -0.47; In -2.16 0.62 0.67; O 1.68 1.56 0.88; In 2.42 0.56 -0.81; O 2.26 -1.41 0.11; O -1.48 2.46 -0.13; In -0.13 0.20 3.08; In 0.50 3.15 0.51; O -1.52 1.74 2.42; In -0.52 0.39 -3.40; O -3.42 -0.18 -0.72", "imaginary_wavenumber_cm⁻¹": 977}, "end": {"hydrogen_is": "a hydroxyl", "hydrogen": [{"nearest_O_Å": 0.995, "next_O_Å": 1.83, "between_those_O_Å": 2.81, "nearest_O's_metals": "In at 2.10 Å (5 O), In at 2.32 Å (6 O), In at 2.35 Å (6 O)", "Bader_charge_e": 0.61}]}, "end_over_the_start_eV": {"r²SCAN": 0.36, "HSE06": 0.28, "DD-PBE0": 0.28, "HISS": 0.22, "HSE06, relaxed": 0.27}, "barrier_eV": {"r²SCAN": 0.96, "HSE06": 0.87, "DD-PBE0": 0.88, "HISS": 0.84, "HSE06, relaxed": 0.87}, "barrier's_range_across_methods": {"eV": 0.12, "percent_of_their_mean": 14}, "zero-point_change_eV": -0.08, "rates": {"100 °C": {"prefactor_THz": 110.0, "log10_of_the_rate_per_second": {"r²SCAN": 1.1, "HSE06": 2.3, "DD-PBE0": 2.2, "HISS": 2.7, "HSE06, relaxed": 2.3}, "range_in_decades": 1.6, "H's_rate_over_D's": 4.4}, "250 °C": {"prefactor_THz": 39.0, "log10_of_the_rate_per_second": {"r²SCAN": 4.4, "HSE06": 5.2, "DD-PBE0": 5.1, "HISS": 5.5, "HSE06, relaxed": 5.2}, "range_in_decades": 1.2, "H's_rate_over_D's": 2.8}, "400 °C": {"prefactor_THz": 24.0, "log10_of_the_rate_per_second": {"r²SCAN": 6.2, "HSE06": 6.9, "DD-PBE0": 6.8, "HISS": 7.1, "HSE06, relaxed": 6.8}, "range_in_decades": 0.9, "H's_rate_over_D's": 2.2}}}]}, {"charge": "−1", "start": {"hydrogen_is": "H on metal", "hydrogen": [{"nearest_O_Å": 2.397, "its_metals": "In at 1.86 Å (5 O), In at 1.87 Å (5 O)", "Bader_charge_e": -0.46}]}, "search": "22 relaxations at neighbouring places, 8 NEBs and 11 saddles", "ionising": "It can give electrons to the conduction band, as it becomes a hydroxyl. In r²SCAN the lowest such way found has its top 1.00 eV over the start. That is only an upper bound, and has no rate, since the band lies well over its true edge at this k-point.", "hops": "None with a converged saddle and its electrons trapped all the way was found within about 2.5 eV, which doesn't show that there is none."}], "note_on_the_runs": "A run of rough relaxations has up to four, with the time of all and the steps of the longest.", "run_times": ["rough r²SCAN relaxations of a search, in our DFT code, 11 runs (181 atoms): 103 to 605 s each on 8 vCPUs (AMD EPYC, Intel Xeon).", "rough r²SCAN bands, with their saddles and descents, in our DFT code, 31 runs (181 atoms): 135 to 2,799 s each on 8 vCPUs (AMD EPYC, Intel Xeon).", "r²SCAN saddle search and single point, in our DFT code, 4 runs (181 atoms): 374 to 428 s each on 8 vCPUs (AMD EPYC, Intel Xeon).", "single points in HSE06, DD-PBE0, HISS, with the search for lower states, in our DFT code, 6 runs (181 atoms): 44 to 75 s each on one H200.", "HSE06 saddle search and single point, in our DFT code, 3 runs (181 atoms): 34 to 37 s each on one H200.", "r²SCAN relaxation and single point, in our DFT code, 3 runs (181 atoms): 309 to 527 s each on 8 vCPUs (AMD EPYC).", "HSE06 relaxation and single point, in our DFT code, 3 runs (181 atoms): 21 to 31 s each on one H200.", "the whole cell's rough r²SCAN force constants, by finite differences, in our DFT code, 4 runs (181 atoms): 220 to 275 s each on one H200."]}